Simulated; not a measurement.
{"formula": "SrGaWO5", "space_group": "C2/c", "property": "phonon spectrum", "method": {"name": "harmonic phonons by finite displacements in r²SCAN+U", "program": "Our DFT code for the forces and phonopy 4.13 for the dynamical matrices, with our own scripts for the force constants, their interpolation and the sums", "known_error": "In our tests of r²SCAN, 11 of 136 crystals with a measured structure had an imaginary mode, and in 7 crystals whose lowest mode was at 20i to 73i cm⁻¹, VASP's lay within 9 cm⁻¹ of it. Those tests had phonopy's usual interpolation, and not this one, which hasn't been tested against measurement. It's least sure for the softest sound waves, which it can make too stiff or too soft, above all in layers, chains or molecules."}, "notes": ["The force constants are from frozen waves at 6 distinct wavevectors, on a superlattice that is at least 11 Å across.", "The LO–TO splitting is from Born charges and ε∞ found by perturbation theory in our DFT code with PBEsol+U, on the crystal as relaxed in PBEsol+U, with a U of 6.2 eV on W, so the longitudinal modes and the highest frequency are less sure than the rest.", "The zone's boundary is listed only where a wave doubles the cell.", "A negative frequency is an imaginary one.", "Wavevectors q are in the reciprocal axes of the conventional cell. After ≡ comes the shortest equivalent one.", "The values leave out spin–orbit coupling.", "The remaining notes are on the crystal's structure and ground state.", "The gap in r²SCAN+U may be too narrow, but a U on Mo or W can also open a gap in a crystal that is really a metal.", "The magnetic orders were compared without spin–orbit coupling, which is strong on W, and can change which is lowest.", "r²SCAN+U can choose the wrong magnetic order, or give one to a crystal that really has none.", "A U can give moments to a compound with one d electron that really has none, as it does the metal SrVO₃, and VO₂, whose ions really pair."], "caution": "Some of these results are doubtful; see the notes after them.", "values": {"has_imaginary_modes": true, "most_imaginary_frequency_cm-1": -170, "most_imaginary_at": "q = (1, 0, 0) ≡ (0, 1, 0)", "highest_frequency_cm-1": 857, "optical_frequencies_at_gamma_cm-1": [-113, 81, 83, 117, 121, 123, 134, 154, 168, 171, 182, 188, 196, 213, 224, 235, 239, 239, 269, 279, 281, 300, 315, 315, 350, 353, 361, 390, 390, 402, 421, 443, 452, 471, 476, 518, 588, 609, 620, 647, 651, 666, 772, 826, 843], "frequencies_at_zone_boundary_cm-1": {"q = (1, 0, 0) ≡ (0, 1, 0)": [-170, 62, 62, 75, 100, 108, 112, 122, 134, 147, 149, 158, 179, 184, 189, 198, 202, 223, 235, 240, 244, 266, 295, 297, 308, 312, 335, 336, 338, 375, 386, 402, 427, 438, 440, 456, 471, 474, 499, 583, 619, 642, 646, 669, 741, 779, 832, 841], "q = (1/2, 1/2, 0)": [45, 48, 71, 83, 88, 91, 112, 123, 128, 142, 157, 163, 165, 193, 193, 199, 202, 217, 233, 235, 269, 280, 283, 297, 313, 327, 332, 349, 358, 375, 383, 401, 413, 426, 444, 460, 484, 499, 561, 585, 613, 639, 644, 664, 710, 800, 808, 857], "q = (1/2, 1/2, 1/2)": [53, 71, 83, 90, 102, 105, 123, 127, 147, 152, 152, 158, 173, 186, 198, 200, 215, 219, 227, 242, 257, 261, 279, 290, 300, 332, 346, 348, 359, 374, 381, 397, 406, 408, 431, 460, 470, 496, 533, 561, 617, 640, 661, 664, 754, 760, 837, 843], "q = (0, 0, 1/2)": [56, 56, 72, 72, 108, 108, 126, 126, 149, 149, 152, 152, 177, 177, 195, 195, 207, 207, 224, 224, 268, 268, 294, 294, 301, 301, 346, 346, 372, 372, 393, 393, 398, 398, 440, 440, 482, 482, 583, 583, 616, 616, 663, 663, 767, 767, 837, 837], "q = (1, 0, 1/2) ≡ (0, 1, 1/2)": [74, 74, 94, 94, 102, 102, 130, 130, 141, 141, 159, 159, 183, 183, 197, 197, 216, 216, 239, 239, 258, 258, 287, 287, 312, 312, 350, 350, 351, 351, 385, 385, 434, 434, 447, 447, 485, 485, 529, 529, 639, 639, 654, 654, 756, 756, 840, 840]}, "dispersion_cm-1": {"(ζ, 0, 0)": {"ζ = 0": [-113, 0, 0, 0, 83, 83, 117, 121, 123, 134, 156, 171, 179, 182, 188, 196, 216, 224, 235, 239, 239, 271, 281, 300, 303, 315, 350, 352, 361, 381, 390, 390, 402, 421, 452, 466, 471, 476, 518, 588, 620, 638, 647, 666, 772, 795, 826, 843], "ζ = 1/2*": [-11, 50, 70, 79, 90, 94, 116, 127, 132, 150, 156, 160, 185, 189, 190, 195, 202, 223, 225, 234, 272, 278, 285, 293, 317, 320, 337, 354, 361, 373, 376, 407, 415, 420, 447, 458, 485, 495, 547, 586, 624, 640, 645, 665, 706, 796, 813, 856], "ζ = 1": [-170, 62, 62, 75, 100, 108, 112, 122, 134, 147, 149, 158, 179, 184, 189, 198, 202, 223, 235, 240, 244, 266, 295, 297, 308, 312, 335, 336, 338, 375, 386, 402, 427, 438, 440, 456, 471, 474, 499, 583, 619, 642, 646, 669, 741, 779, 832, 841]}, "(0, ζ, 0)": {"ζ = 0": [-113, 0, 0, 0, 81, 83, 117, 122, 123, 134, 154, 168, 171, 185, 188, 196, 213, 227, 235, 239, 240, 269, 279, 300, 302, 315, 315, 350, 353, 380, 390, 402, 404, 443, 450, 471, 476, 483, 518, 588, 609, 647, 651, 666, 734, 776, 826, 843], "ζ = 1/2*": [-132, 35, 53, 78, 95, 102, 127, 131, 131, 133, 147, 155, 160, 175, 200, 205, 214, 218, 222, 239, 256, 260, 287, 295, 308, 316, 341, 345, 346, 354, 387, 401, 429, 438, 441, 468, 478, 484, 493, 587, 615, 643, 648, 667, 739, 775, 830, 842], "ζ = 1": [-170, 62, 62, 75, 100, 108, 112, 122, 134, 147, 149, 158, 179, 184, 189, 198, 202, 223, 235, 240, 244, 266, 295, 297, 308, 312, 335, 336, 338, 375, 386, 402, 427, 438, 440, 456, 471, 474, 499, 583, 619, 642, 646, 669, 741, 779, 832, 841]}, "(0, 0, ζ)": {"ζ = 0": [-113, 0, 0, 0, 83, 88, 117, 121, 123, 134, 154, 171, 177, 182, 188, 196, 215, 224, 235, 239, 239, 274, 281, 300, 308, 315, 325, 350, 361, 390, 390, 397, 402, 421, 444, 452, 471, 476, 518, 604, 620, 642, 647, 666, 772, 782, 826, 843], "ζ = 1/4*": [-45, 42, 53, 68, 90, 92, 112, 115, 137, 147, 157, 162, 172, 186, 194, 195, 213, 216, 221, 233, 258, 269, 280, 298, 300, 319, 332, 353, 357, 387, 395, 396, 400, 405, 440, 446, 477, 479, 538, 606, 618, 625, 657, 665, 769, 774, 830, 842], "ζ = 1/2": [56, 56, 72, 72, 108, 108, 126, 126, 149, 149, 152, 152, 177, 177, 195, 195, 207, 207, 224, 224, 268, 268, 294, 294, 301, 301, 346, 346, 372, 372, 393, 393, 398, 398, 440, 440, 482, 482, 583, 583, 616, 616, 663, 663, 767, 767, 837, 837]}}, "density_of_states": {"bin_width_cm-1": 50, "percent_of_modes": [1, 8, 11, 11, 10, 8, 8, 8, 7, 6, 2, 2, 5, 3, 2, 2, 3, 1], "percent_imaginary": 0.8}, "mean_frequency_cm-1": null, "zero_point_energy_meV_per_atom": null, "vibrational_entropy_J_per_K_mol_atoms": null, "isochoric_heat_capacity_J_per_K_mol_atoms": null}, "structure": {"cell": {"a": 6.904, "b": 9.228, "c": 7.52, "beta": 114.71}, "sites": [["Sr", "4e", 0, 0.3258, 0.25], ["Ga", "4e", 0, 0.6898, 0.25], ["W", "4a", 0, 0, 0], ["O", "4e", 0, 0.0573, 0.25], ["O", "8f", 0.0937, 0.2046, 0.5949], ["O", "8f", 0.2046, 0.4408, 0.9053]], "relaxed_in": "r²SCAN+U (U = 3 eV on W)", "starting_structure": "a calculated one from the Alexandria database"}, "ground_state": {"method": "r²SCAN+U", "program": "our DFT code", "energy_above_hull_meV_per_atom": 64, "magnetic_order": "antiferromagnetic"}, "notes_on_the_results": {"notes": ["For the interpolation, each force constant, apart from the dipoles' part, which is summed by Ewald's method, is shared among its pair's periodic images, with weights that fall as the seventh power of their distance, and the shares are then adjusted to meet Born and Huang's conditions of rotational invariance and zero stress. That leaves the modes at the superlattice's own wavevectors as they were calculated.", "There are imaginary modes at 2 of the 6 wavevectors that were calculated. The lowest calculated mode is 170i cm⁻¹ at the zone-boundary point q = (1, 0, 0) ≡ (0, 1, 0). It has 88% of its kinetic energy on O, and moves the atoms mostly along a. O moves furthest. So the crystal would distort at 0 K, unless zero-point motion prevents it. Heat can make such a structure stable, which harmonic phonons can't show.", "The optical frequencies at Γ are without the shift of the longitudinal modes, which takes none above the highest.", "The sums over the modes don't count as values, since they need every mode to be real. With every imaginary mode, which is 0.8% of all, taken as a real one of the same size, the sums over the zone give a mean frequency of 343 cm⁻¹, a zero-point energy of 63.8 meV per atom, and at 298 K an entropy of 21.4 and a heat capacity of 19.4 J/(K·mol of atoms). The lowest gap in the spectrum runs from 669 to 705 cm⁻¹.", "The forces are those of its calculated antiferromagnetic order at 0 K.", "The dispersion's lines are in the reciprocal axes of the conventional cell, and run from Γ up to the wave that doubles the primitive cell. A point with * is interpolated, which is least sure for the lowest branches, and can make a real mode imaginary, or an imaginary one real. At ζ = 0 the longitudinal modes have their shift for that direction.", "The remaining notes are on the crystal's structure and ground state.", "The lowest calculated mixture of competing phases rests on the fitted energy of W, with which that metal's compounds are usually off by 0.1 eV for each of its atoms, and seldom by over 0.3. Alloys and other metal-rich compounds of W are left out in r²SCAN+U, and one of them might lower the mixture."]}, "run_times": {"this_property": ["Our DFT code, r²SCAN+U single point, 122 runs (spin-polarised): from 45 s (32 atoms, 64 k-points) to 3.4 min (64 atoms, 32 k-points) on 16 vCPUs, summing to 4.1 h.", "Our DFT code, PBEsol+U single point, 2 runs (32 atoms, 24 k-points, spin-polarised): 19 to 31 s each on 4 vCPUs (AMD EPYC).", "Our DFT code, PBEsol+U single point (32 atoms, 90 k-points, spin-polarised): 20 s on 16 vCPUs (AMD EPYC).", "Our DFT code, PBEsol+U search for the lowest filling of the orbitals (32 atoms, 8 k-points, spin-polarised, light settings): 2.4 min on 4 vCPUs (AMD EPYC).", "Our DFT code, PBEsol+U relaxation (32 atoms, 24 k-points, spin-polarised, 7 steps): 20 s on 16 vCPUs (AMD EPYC).", "Our DFT code, PBEsol+U single point with band energies, 3 runs (32 atoms, 90 k-points, spin-polarised): from 29 s (bands at 43 k-points) to 41 s (bands at 71 k-points) on 16 vCPUs (AMD EPYC), summing to 99 s.", "Our DFT code, PBEsol+U DFPT permittivity and Born charges with their ground state (32 atoms, 40 k-points, further k-points of its own for the field's response, spin-polarised): 3.4 min on 16 vCPUs (AMD EPYC).", "phonopy, phonon spectrum and thermal properties from given force constants (16 atoms): 4 s on 4 vCPUs (AMD EPYC).", "phonopy, phonon spectrum and thermal properties from given force constants (16 atoms): 44 s on 1 vCPU (Intel Xeon).", "phonopy, phonon density of states from given force constants (16 atoms): 13 s on 1 vCPU (Intel Xeon).", "phonopy, phonon dispersion from given force constants (16 atoms): 1 s on 1 vCPU (Intel Xeon).", "Together these used 68 vCPU-hours."]}}